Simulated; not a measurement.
{"formula": "Sc3ZnN", "space_group": "Cmmm", "property": "orbital make-up of the electronic states", "method": {"name": "r²SCAN, with Löwdin's projections of the states", "program": "our DFT code", "known_error": "In our tests on 61 crystals, our DFT code and VASP agreed within 0.05 eV on a centre and 1 point on a share nine times in ten, but another choice of orbitals often changes a share by 10 to 60% of itself, and typically moves a centre by 0.1 eV, or by 0.3 for an early metal's d and 0.7 for a metal's p."}, "notes": ["Our DFT code projects the states on free atoms' orbitals, made orthogonal by Löwdin's method, and our own script averages over energy, so counts and shares are approximate.", "A shell's centre is the mean energy of the middle 80% of its filled states, over all its element's atoms, and its marks are the means around their 10% and 90% points. Its count includes its share of the bonds, so a formally empty shell has one too.", "What a shell has below the lowest energy that is counted, as in the 2s bands of N, O and F, is left out, so its count can be short.", "In our tests against measurement (in arXiv:1505.05245 and arXiv:2007.11150), r²SCAN put the d states of Zn and Cd 1.6 to 3.2 eV too high.", "Energies are from the Fermi level, and states are counted down to −12 eV, or −17 for Zn 3d. A shell may have gaps between its marks, so its centre is a mean and needn't be a level. Weight in a distant band can pull a mark far out, and the centre too.", "Densities of states are of both spins, and are converged to about 5%, except beside narrow peaks and in dips. Those at the Fermi level are averaged over about 0.1 eV, so beside a steep edge they take in its tail.", "The rest of the states lies in shells that aren't named, such as most elements' outer s, or in no orbital, as between the atoms. Most metals' empty p shells aren't projected on, so their neighbours' counts and shares take in part of that weight.", "The d shell of Sc is wide enough to take in part of the neighbours' states, so its weight in the filled states and at the Fermi level can be too high."], "caution": "The crystal's structure or ground state is in some doubt; see the notes after the results.", "values": {"filled_shells": {"Sc 3d": {"electrons_per_atom": 1.8, "centre_eV": -1.7, "lower_mark_eV": -4.8, "upper_mark_eV": -0.2}, "Zn 3d": {"electrons_per_atom": 9.9, "centre_eV": -6.66, "lower_mark_eV": -6.8, "upper_mark_eV": -6.6}, "N 2p": {"electrons_per_atom": 4.3, "centre_eV": -4.27, "lower_mark_eV": -5.3, "upper_mark_eV": -3.3}}, "states_at_the_fermi_level_per_eV_per_atom": 0.37, "mean_states_per_eV_per_atom_in_ranges_from_the_fermi_level": {"−1.5 to 0 eV": 0.67, "−0.3 to 0 eV": 0.74, "0 to 0.3 eV": 0.31, "0 to 1.5 eV": 0.57}, "shares_at_the_fermi_level_percent": {"Sc 3d": 86, "N 2p": 1, "the rest": 13}, "states_at_the_fermi_level_per_eV_per_atom_of_its_element": {"Sc 3d": 0.54, "Zn 3d": 0.008, "N 2p": 0.016}}, "structure": {"cell": {"a": 6.214, "b": 12.462, "c": 4.389}, "sites": [["Sc", "4e", 0.25, 0.25, 0], ["Sc", "4g", 0.2463, 0, 0], ["Sc", "4j", 0, 0.1366, 0.5], ["Zn", "4j", 0, 0.3784, 0.5], ["N", "4i", 0, 0.1291, 0]], "relaxed_in": "r²SCAN", "starting_structure": "a calculated one from the Alexandria database"}, "ground_state": {"method": "r²SCAN", "program": "our DFT code", "energy_above_hull_meV_per_atom": 78, "magnetic_order": "none"}, "notes_on_the_results": {"notes": ["Within 1.5 eV of the Fermi level the density of states, per eV and atom and averaged over about 0.1 eV, is highest (1.22) at −0.40 eV. It stays above half of that from −0.68 to −0.08 eV. Within 1.5 eV of the Fermi level it is lowest (0.28) at +0.10 eV.", "The remaining notes are on the crystal's structure and ground state.", "The crystal lies 78 meV per atom above another structure of this formula, one from OQMD in space group R-3c."]}, "run_times": {"this_property": ["Our DFT code, r²SCAN single point with density of states (10 atoms, 392 k-points, 2,160-point k-mesh for the density of states): 26 s on 16 vCPUs (AMD EPYC)."]}}